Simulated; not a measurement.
{"formula": "CrNiGe", "space_group": "P-62m", "property": "altermagnetism and spin splitting", "method": {"name": "r²SCAN", "program": "dft", "known_error": "Its classing of a given order agreed with a second analysis for all 137 antiferromagnets in our tests, so it is as sure as the calculated order and structure."}, "notes": ["These values belong to the calculated collinear order, which may well not be the real one, and another order would have others.", "The remaining notes are on the crystal's structure and ground state.", "r²SCAN can give a metal moments that are too large, or that the real one lacks, and can choose the wrong order.", "r²SCAN's large moments on Cr made several metals' volumes over 5% too large in our tests."], "caution": "The crystal's structure or ground state is in some doubt; see the notes after the results.", "structure": {"cell": {"a": 6.103, "c": 3.724}, "sites": [["Cr", "3f", 0.423, 0, 0], ["Ni", "3g", 0.7554, 0, 0.5], ["Ge", "1a", 0, 0, 0], ["Ge", "2d", "1/3", "2/3", 0.5]], "relaxed_in": "r²SCAN", "starting_structure": "a calculated one from the Open Quantum Materials Database"}, "values": {"is_altermagnet": false, "largest_spin_moment_within_a_sphere_μB": 3.21}, "ground_state": {"method": "r²SCAN", "program": "dft", "energy_above_hull_meV_per_atom": 0, "magnetic_order": "antiferromagnetic"}, "notes_on_the_results": {"notes": ["In the calculated order, spins are opposed in 1/3 of the Cr–Cr pairs at 3.16 Å and in none at 3.72 Å. The real crystal's pattern can be another.", "It isn't an altermagnet, since a translation takes one spin's atoms to the other's, which makes the two spins' bands the same at every k-point. None of the orders that were searched is one.", "The remaining notes are on the crystal's structure and ground state.", "A non-collinear magnetic order, of which none was calculated, is likely to be lower.", "In its magnetic order, a distortion strains the crystal by up to 0.7% and shifts atoms by up to 0.06 Å, which is averaged out in the structure that is given."]}}